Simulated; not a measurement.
{"material": "amorphous Si₀.₉Ga₀.₁O₁.₄₂N₀.₃₅ on Si", "family": "amorphous insulators on silicon, germanium and other cubic channels", "design": {"channel": "Si", "host": "Si", "guest": "Ga", "share": 0.1, "nitrogen": 0.2}, "what": "one periodic stack of amorphous Si₀.₉Ga₀.₁O₁.₄₂N₀.₃₅ and Si(001), with two interfaces", "formula": "Ga5N21O82Si133", "method": "A stack is periodic, with two abrupt interfaces on Si(001), and has no native oxide, interlayer, hydrogen or fixed charge. The insulator has just enough extra anions to take the electrons of the faces' cut bonds. The insulator was melted and quenched between the faces by the learned potential PET-MAD, with every mass set to 25 u, under restraints that keep the channel whole, its back bonds free of anions, the anions apart and the film unpolarised. Then r²SCAN relaxed it for up to about eight steps at one k-point, with the channel's inner planes held, and lined up the two sides by the potentials at their atoms. The insulator's edges are medians over 5 cells of the glass alone, which PET-MAD quenched and r²SCAN relaxed. They are from PBE0 with 1/ε∞ of exact exchange, in one snapshot of PET-MAD's zero-point and 300 K vibrations. The channel's edges are HSE06's at r²SCAN's lattice, with the valence edge raised as spin–orbit coupling raises r²SCAN's. The code is our DFT code, but for the channel's lattice and spin–orbit shift and the glass's ε∞, which are VASP's.", "check_against_measurements": {"summary": "This method failed its check, against internal photoemission from one group on 12 channels and photoemission from seven groups on silicon. Between channels, a change in the insulator's conduction edge over the channel's valence edge was 0.68 eV off (root mean square), where 0.5 was allowed and predicting no change gives 0.70. A change of insulator was 0.69 eV off for electrons, against 0.64, and 0.87 for holes, against 0.92. Without silica, both were about twice as far off as predicting no change. Against internal photoemission, the conduction edges of insulators other than silica lay 0.5 eV too low on silicon, on average, and 0.5 eV too high on germanium. Barriers for holes were 0.7 eV too high on average, and Al₂O₃'s and HfO₂'s on silicon 0.9 to 2.3 eV too high. Nine of the alloy channels weren't compared, SiGe among them. The channel's gap, which the barrier for electrons subtracts, is unchecked, as are the density, the permittivity and the bonds.", "properties": {}}, "caveats": ["The potential feels no long-range field, and it sets where the ions near the interface end up, and so the interface's dipole. Melting eight pairs again in r²SCAN moved their mean barriers by up to 0.7 eV, and the standard errors leave that out.", "A stack has a gap if r²SCAN gives it over 0.3 eV at its one k-point. The others are averaged in, and the mean is unsound if they are the majority.", "By our own rule, a cell is partly crystallised if its cations' strongest Bragg peak is over half a perfect crystal's. Glassy ones have 0.15 to 0.4 of it, and some lie between.", "The hybrid's gaps of these glasses can miss those of real films by about 2 eV either way. Silica's is 9.9 eV against a measured 8.9 (Afanas'ev and Stesmans, 2000)."], "against_photoemission": "This very pair wasn't compared. In the check's SiO₂ on Si, the insulator's conduction edge over the channel's valence edge is 0.11 eV below the median of 3 series of measurements (whose values span 0.2 eV), and the barrier for holes is 1.13 eV above the median of 5 series of measurements (whose values span 0.5 eV). Nitrogen moves the valence edge, and this design may miss by another amount.", "this_stack": {"electron_barrier_ev": 1.547, "hole_barrier_ev": 4.731, "r2scan_gap_at_one_k_point_ev": 0.844}, "mean_of_all_stacks": {"electron_barrier_ev": 2.432, "hole_barrier_ev": 3.837, "percent_with_a_gap": 60.0}, "partly_crystallised": false, "strongest_bragg_peak_of_the_cations": 0.187, "mean_atom_of_the_channel_faces": {"bonds_to_insulator_anions": 2.0, "bonds_to_insulator_cations": 0.062, "bonds_along_the_face": 0.0, "share_with_under_four_bonds": 0.0}, "largest_force_left_ev_angstrom": 0.12, "quench_ps": 13.8, "structure_from_learned_potential": {"lattice_angstrom": [[10.88, 0.0, 0.0], [0.0, 10.88, 0.0], [0.0, 0.0, 32.756]], "sites_fractional": [["Si", 0.9715, 0.9801, 0.4166], ["Si", 0.2751, 0.2533, 0.4234], ["Si", 0.981, 0.4841, 0.4195], ["Si", 0.2788, 0.7719, 0.4174], ["Si", 0.4736, 0.9905, 0.4055], ["Si", 0.7778, 0.2713, 0.4214], ["Si", 0.4646, 0.4756, 0.4237], ["Si", 0.7654, 0.7815, 0.401], ["Si", 0.1303, 0.3724, 0.3804], ["Si", 0.3637, 0.134, 0.3701], ["Si", 0.1235, 0.8737, 0.3779], ["Si", 0.3745, 0.6208, 0.3759], ["Si", 0.6242, 0.3775, 0.3819], ["Si", 0.878, 0.1322, 0.3755], ["Si", 0.6207, 0.8884, 0.3644], ["Si", 0.8771, 0.6192, 0.3734], ["Si", 0.0065, 0.2537, 0.3343], ["Si", 0.2427, 0.9984, 0.3325], ["Si", 0.0036, 0.7485, 0.3333], ["Si", 0.2467, 0.4985, 0.3343], ["Si", 0.5043, 0.255, 0.3341], ["Si", 0.7565, 0.0129, 0.3299], ["Si", 0.4975, 0.7445, 0.3313], ["Si", 0.7443, 0.4971, 0.3342], ["Si", 0.125, 0.125, 0.2906], ["Si", 0.375, 0.375, 0.2906], ["Si", 0.125, 0.625, 0.2906], ["Si", 0.375, 0.875, 0.2906], ["Si", 0.625, 0.125, 0.2906], ["Si", 0.875, 0.375, 0.2906], ["Si", 0.625, 0.625, 0.2906], ["Si", 0.875, 0.875, 0.2906], ["Si", 0.0, 0.0, 0.2491], ["Si", 0.25, 0.25, 0.2491], ["Si", 0.0, 0.5, 0.2491], ["Si", 0.25, 0.75, 0.2491], ["Si", 0.5, 0.0, 0.2491], ["Si", 0.75, 0.25, 0.2491], ["Si", 0.5, 0.5, 0.2491], ["Si", 0.75, 0.75, 0.2491], ["Si", 0.125, 0.375, 0.2076], ["Si", 0.375, 0.125, 0.2076], ["Si", 0.125, 0.875, 0.2076], ["Si", 0.375, 0.625, 0.2076], ["Si", 0.625, 0.375, 0.2076], ["Si", 0.875, 0.125, 0.2076], ["Si", 0.625, 0.875, 0.2076], ["Si", 0.875, 0.625, 0.2076], ["Si", 0.0, 0.25, 0.1661], ["Si", 0.25, 0.0, 0.1661], ["Si", 0.0, 0.75, 0.1661], ["Si", 0.25, 0.5, 0.1661], ["Si", 0.5, 0.25, 0.1661], ["Si", 0.75, 0.0, 0.1661], ["Si", 0.5, 0.75, 0.1661], ["Si", 0.75, 0.5, 0.1661], ["Si", 0.125, 0.125, 0.1246], ["Si", 0.375, 0.375, 0.1246], ["Si", 0.125, 0.625, 0.1246], ["Si", 0.375, 0.875, 0.1246], ["Si", 0.625, 0.125, 0.1246], ["Si", 0.875, 0.375, 0.1246], ["Si", 0.625, 0.625, 0.1246], ["Si", 0.875, 0.875, 0.1246], ["Si", 0.0007, 0.9968, 0.083], ["Si", 0.2481, 0.2537, 0.0816], ["Si", 0.9972, 0.4999, 0.085], ["Si", 0.2596, 0.7438, 0.0837], ["Si", 0.501, 0.9945, 0.0829], ["Si", 0.7532, 0.249, 0.0819], ["Si", 0.5072, 0.4907, 0.0815], ["Si", 0.7519, 0.7526, 0.0826], ["Si", 0.1093, 0.378, 0.0408], ["Si", 0.3806, 0.1245, 0.0426], ["Si", 0.1375, 0.8731, 0.0446], ["Si", 0.3827, 0.6178, 0.0411], ["Si", 0.638, 0.3729, 0.0368], ["Si", 0.8752, 0.1197, 0.0406], ["Si", 0.6206, 0.8664, 0.0395], ["Si", 0.886, 0.63, 0.0431], ["Si", 0.007, 0.2309, 0.9965], ["Si", 0.2266, 0.0252, 0.0041], ["Si", 0.0436, 0.7289, 0.003], ["Si", 0.2372, 0.5072, 0.0026], ["Si", 0.5308, 0.214, 0.9999], ["Si", 0.7351, 0.0066, 0.0006], ["Si", 0.5263, 0.7134, 0.9968], ["Si", 0.746, 0.5344, 0.9993], ["O", 0.7275, 0.1968, 0.4623], ["Si", 0.9477, 0.1408, 0.819], ["O", 0.1925, 0.9768, 0.8783], ["Ga", 0.3225, 0.2852, 0.9352], ["Si", 0.1622, 0.043, 0.9213], ["Si", 0.1678, 0.6171, 0.9206], ["O", 0.0455, 0.0331, 0.8118], ["N", 0.1128, 0.6796, 0.5344], ["N", 0.3195, 0.5902, 0.9066], ["O", 0.2714, 0.4142, 0.9672], ["O", 0.775, 0.9793, 0.6958], ["N", 0.5346, 0.3767, 0.7571], ["N", 0.5057, 0.7869, 0.494], ["O", 0.7768, 0.3372, 0.739], ["O", 0.2468, 0.0126, 0.6161], ["Si", 0.89, 0.352, 0.7698], ["O", 0.6201, 0.9979, 0.848], ["N", 0.3795, 0.3527, 0.4471], ["Si", 0.5363, 0.4855, 0.5774], ["O", 0.2914, 0.4609, 0.7655], ["O", 0.8532, 0.5717, 0.6933], ["O", 0.141, 0.0196, 0.5376], ["N", 0.4424, 0.3934, 0.5431], ["Si", 0.7166, 0.369, 0.6357], ["Si", 0.5862, 0.6234, 0.846], ["O", 0.2317, 0.4574, 0.844], ["Si", 0.8435, 0.4921, 0.8523], ["O", 0.16, 0.6385, 0.9746], ["O", 0.7225, 0.0846, 0.5702], ["O", 0.9736, 0.8449, 0.679], ["O", 0.5374, 0.1792, 0.5135], ["O", 0.6115, 0.2491, 0.8291], ["O", 0.0684, 0.5047, 0.9207], ["N", 0.623, 0.4069, 0.678], ["N", 0.0691, 0.3193, 0.5978], ["Si", 0.2955, 0.1844, 0.7701], ["Si", 0.723, 0.6984, 0.5533], ["O", 0.0375, 0.5719, 0.6109], ["Si", 0.0085, 0.4241, 0.6286], ["N", 0.8513, 0.4371, 0.6291], ["O", 0.3795, 0.2774, 0.8079], ["O", 0.9856, 0.4505, 0.7518], ["O", 0.0008, 0.0256, 0.4617], ["O", 0.6145, 0.999, 0.6261], ["Si", 0.8841, 0.2289, 0.9009], ["O", 0.4618, 0.2354, 0.9582], ["O", 0.9415, 0.5996, 0.8576], ["Ga", 0.8504, 0.6137, 0.632], ["O", 0.9809, 0.2059, 0.8628], ["O", 0.1765, 0.2562, 0.7896], ["O", 0.9773, 0.806, 0.8234], ["O", 0.3929, 0.3486, 0.8899], ["O", 0.5307, 0.0812, 0.4401], ["N", 0.6499, 0.965, 0.4993], ["O", 0.636, 0.1121, 0.9891], ["O", 0.0526, 0.8799, 0.7511], ["O", 0.1222, 0.1329, 0.9963], ["O", 0.6245, 0.1594, 0.721], ["O", 0.3246, 0.1631, 0.5507], ["O", 0.8056, 0.1021, 0.8192], ["Si", 0.3111, 0.8763, 0.6171], ["Si", 0.6939, 0.1312, 0.8515], ["O", 0.7967, 0.9491, 0.9591], ["Si", 0.9764, 0.7822, 0.7245], ["O", 0.8505, 0.9365, 0.6169], ["Si", 0.4607, 0.8048, 0.699], ["O", 0.2415, 0.9721, 0.9572], ["O", 0.2198, 0.7614, 0.6045], ["O", 0.9556, 0.2244, 0.7781], ["Si", 0.4217, 0.7127, 0.9119], ["Si", 0.4053, 0.6765, 0.4905], ["O", 0.8545, 0.5044, 0.9639], ["N", 0.6359, 0.6213, 0.9811], ["N", 0.1253, 0.7356, 0.8879], ["Si", 0.6394, 0.3129, 0.7228], ["Si", 0.5135, 0.5257, 0.6711], ["Si", 0.978, 0.7402, 0.8672], ["Si", 0.9956, 0.6089, 0.5633], ["O", 0.6681, 0.748, 0.4371], ["O", 0.8787, 0.3797, 0.4348], ["O", 0.0449, 0.5664, 0.4569], ["O", 0.8358, 0.7626, 0.7412], ["O", 0.642, 0.3926, 0.5929], ["O", 0.0325, 0.2565, 0.5132], ["Ga", 0.7234, 0.6836, 0.7085], ["N", 0.5491, 0.6667, 0.6964], ["O", 0.6103, 0.5998, 0.5564], ["Si", 0.2577, 0.0381, 0.5657], ["Si", 0.638, 0.1391, 0.6085], ["O", 0.8712, 0.3995, 0.8917], ["O", 0.8852, 0.8209, 0.8953], ["N", 0.9572, 0.2778, 0.9472], ["Si", 0.2451, 0.7414, 0.5561], ["Si", 0.3894, 0.3956, 0.7344], ["N", 0.2179, 0.8453, 0.8113], ["O", 0.3794, 0.8844, 0.4233], ["Si", 0.6542, 0.0102, 0.7239], ["O", 0.3892, 0.4724, 0.6928], ["O", 0.2201, 0.1664, 0.4582], ["Si", 0.9173, 0.8995, 0.9364], ["N", 0.4672, 0.5439, 0.4729], ["Si", 0.6527, 0.8143, 0.4807], ["O", 0.7626, 0.756, 0.6563], ["Si", 0.1554, 0.6035, 0.4879], ["Si", 0.4556, 0.236, 0.5501], ["Si", 0.9902, 0.5281, 0.7101], ["O", 0.547, 0.6684, 0.891], ["O", 0.3395, 0.2523, 0.7287], ["O", 0.0567, 0.4434, 0.6759], ["N", 0.3518, 0.8973, 0.5622], ["O", 0.3897, 0.8309, 0.6553], ["Si", 0.3292, 0.8948, 0.7776], ["O", 0.7526, 0.7345, 0.507], ["Si", 0.8401, 0.8871, 0.6633], ["Si", 0.5963, 0.901, 0.811], ["O", 0.9806, 0.4791, 0.5377], ["Ga", 0.1006, 0.1157, 0.4932], ["O", 0.7131, 0.5539, 0.8529], ["O", 0.4412, 0.7627, 0.9575], ["O", 0.4824, 0.5391, 0.6217], ["O", 0.51, 0.1981, 0.5945], ["Ga", 0.5068, 0.9067, 0.5329], ["N", 0.2627, 0.705, 0.4663], ["O", 0.2939, 0.0405, 0.766], ["O", 0.2002, 0.1836, 0.9187], ["O", 0.8639, 0.8754, 0.4221], ["N", 0.7483, 0.17, 0.8967], ["O", 0.6597, 0.8293, 0.5725], ["O", 0.8465, 0.406, 0.8133], ["Si", 0.3759, 0.4309, 0.4945], ["O", 0.3566, 0.6565, 0.539], ["O", 0.3568, 0.8142, 0.7361], ["N", 0.4846, 0.4978, 0.8348], ["O", 0.0578, 0.6568, 0.7211], ["Si", 0.3623, 0.4782, 0.8713], ["O", 0.2315, 0.4763, 0.5006], ["O", 0.9819, 0.7961, 0.9646], ["Si", 0.7212, 0.951, 0.5934], ["Si", 0.0329, 0.3443, 0.5508], ["O", 0.5452, 0.9254, 0.705], ["N", 0.8568, 0.6712, 0.5767], ["Si", 0.0712, 0.8939, 0.7993], ["O", 0.0131, 0.0126, 0.9282], ["O", 0.7216, 0.2194, 0.6388], ["Si", 0.9468, 0.4307, 0.9356], ["Si", 0.522, 0.3524, 0.8103], ["O", 0.451, 0.9106, 0.8033], ["O", 0.3667, 0.8169, 0.8816], ["Si", 0.2513, 0.378, 0.8042], ["Si", 0.2303, 0.8401, 0.8646], ["O", 0.6655, 0.9543, 0.7701], ["Si", 0.6189, 0.1054, 0.4793], ["O", 0.6139, 0.7502, 0.8191]]}, "structure_after_r2scan": {"lattice_angstrom": [[10.88, 0.0, 0.0], [0.0, 10.88, 0.0], [0.0, 0.0, 32.756]], "sites_fractional": [["Si", 0.9693, 0.9765, 0.4158], ["Si", 0.2737, 0.251, 0.4222], ["Si", 0.9801, 0.4817, 0.4181], ["Si", 0.2794, 0.7713, 0.4156], ["Si", 0.4733, 0.9889, 0.4047], ["Si", 0.7775, 0.2712, 0.4203], ["Si", 0.4661, 0.4742, 0.4223], ["Si", 0.7646, 0.7785, 0.4002], ["Si", 0.1298, 0.3703, 0.3804], ["Si", 0.3635, 0.132, 0.3695], ["Si", 0.122, 0.8718, 0.3775], ["Si", 0.3753, 0.6193, 0.3752], ["Si", 0.6243, 0.3762, 0.3813], ["Si", 0.8773, 0.1307, 0.3754], ["Si", 0.6212, 0.8871, 0.3643], ["Si", 0.8765, 0.6175, 0.373], ["Si", 0.0054, 0.2525, 0.3339], ["Si", 0.2419, 0.9968, 0.332], ["Si", 0.0024, 0.7474, 0.3328], ["Si", 0.246, 0.4973, 0.3339], ["Si", 0.5034, 0.2539, 0.3334], ["Si", 0.7557, 0.0122, 0.3298], ["Si", 0.4975, 0.7445, 0.3309], ["Si", 0.7444, 0.4961, 0.3335], ["Si", 0.125, 0.125, 0.2906], ["Si", 0.375, 0.375, 0.2906], ["Si", 0.125, 0.625, 0.2906], ["Si", 0.375, 0.875, 0.2906], ["Si", 0.625, 0.125, 0.2906], ["Si", 0.875, 0.375, 0.2906], ["Si", 0.625, 0.625, 0.2906], ["Si", 0.875, 0.875, 0.2906], ["Si", 0.0, 0.0, 0.2491], ["Si", 0.25, 0.25, 0.2491], ["Si", 0.0, 0.5, 0.2491], ["Si", 0.25, 0.75, 0.2491], ["Si", 0.5, 0.0, 0.2491], ["Si", 0.75, 0.25, 0.2491], ["Si", 0.5, 0.5, 0.2491], ["Si", 0.75, 0.75, 0.2491], ["Si", 0.125, 0.375, 0.2076], ["Si", 0.375, 0.125, 0.2076], ["Si", 0.125, 0.875, 0.2076], ["Si", 0.375, 0.625, 0.2076], ["Si", 0.625, 0.375, 0.2076], ["Si", 0.875, 0.125, 0.2076], ["Si", 0.625, 0.875, 0.2076], ["Si", 0.875, 0.625, 0.2076], ["Si", 0.0, 0.25, 0.1661], ["Si", 0.25, 0.0, 0.1661], ["Si", 0.0, 0.75, 0.1661], ["Si", 0.25, 0.5, 0.1661], ["Si", 0.5, 0.25, 0.1661], ["Si", 0.75, 0.0, 0.1661], ["Si", 0.5, 0.75, 0.1661], ["Si", 0.75, 0.5, 0.1661], ["Si", 0.125, 0.125, 0.1246], ["Si", 0.375, 0.375, 0.1246], ["Si", 0.125, 0.625, 0.1246], ["Si", 0.375, 0.875, 0.1246], ["Si", 0.625, 0.125, 0.1246], ["Si", 0.875, 0.375, 0.1246], ["Si", 0.625, 0.625, 0.1246], ["Si", 0.875, 0.875, 0.1246], ["Si", 0.0005, 0.9974, 0.083], ["Si", 0.2475, 0.2542, 0.0814], ["Si", 0.9967, 0.5014, 0.0846], ["Si", 0.2587, 0.7442, 0.0836], ["Si", 0.5005, 0.9954, 0.0828], ["Si", 0.7516, 0.2507, 0.0821], ["Si", 0.5063, 0.4921, 0.0813], ["Si", 0.7512, 0.7542, 0.0823], ["Si", 0.1082, 0.3793, 0.0402], ["Si", 0.3809, 0.1271, 0.0423], ["Si", 0.1375, 0.8747, 0.0441], ["Si", 0.382, 0.62, 0.0404], ["Si", 0.6384, 0.3756, 0.0364], ["Si", 0.875, 0.1221, 0.0411], ["Si", 0.6193, 0.8676, 0.0388], ["Si", 0.8863, 0.6322, 0.0427], ["Si", 0.0067, 0.2311, 0.9965], ["Si", 0.2275, 0.0277, 0.0042], ["Si", 0.041, 0.7337, 0.002], ["Si", 0.2373, 0.5077, 0.0025], ["Si", 0.5308, 0.2185, 0.0001], ["Si", 0.7336, 0.0114, 0.0019], ["Si", 0.5267, 0.7136, 0.9962], ["Si", 0.7478, 0.5358, 0.9992], ["O", 0.725, 0.1978, 0.4613], ["Si", 0.9456, 0.141, 0.8184], ["O", 0.1898, 0.9783, 0.8785], ["Ga", 0.3252, 0.2901, 0.9346], ["Si", 0.1649, 0.0482, 0.9216], ["Si", 0.1661, 0.6181, 0.9201], ["O", 0.0403, 0.0311, 0.8099], ["N", 0.1144, 0.6776, 0.5327], ["N", 0.3167, 0.5918, 0.9039], ["O", 0.2734, 0.4228, 0.9649], ["O", 0.7777, 0.9771, 0.6941], ["N", 0.5339, 0.3766, 0.7556], ["N", 0.5054, 0.7844, 0.4931], ["O", 0.7759, 0.353, 0.7435], ["O", 0.2461, 0.0093, 0.6148], ["Si", 0.9002, 0.3601, 0.7698], ["O", 0.6207, 0.9974, 0.8463], ["N", 0.3794, 0.3513, 0.4454], ["Si", 0.5387, 0.4839, 0.5757], ["O", 0.2917, 0.4605, 0.7626], ["O", 0.86, 0.5679, 0.6901], ["O", 0.1387, 0.0194, 0.5368], ["N", 0.444, 0.3919, 0.5422], ["Si", 0.7206, 0.366, 0.634], ["Si", 0.5835, 0.6189, 0.8431], ["O", 0.2265, 0.456, 0.8408], ["Si", 0.8433, 0.4983, 0.853], ["O", 0.1565, 0.6408, 0.9739], ["O", 0.7213, 0.0829, 0.5688], ["O", 0.9782, 0.8486, 0.6773], ["O", 0.5366, 0.1764, 0.5133], ["O", 0.6096, 0.2495, 0.8274], ["O", 0.068, 0.5049, 0.9192], ["N", 0.631, 0.4084, 0.6772], ["N", 0.0762, 0.3191, 0.594], ["Si", 0.2959, 0.1846, 0.7668], ["Si", 0.7234, 0.6975, 0.5511], ["O", 0.0377, 0.5712, 0.6081], ["Si", 0.0147, 0.4222, 0.6249], ["N", 0.8566, 0.4311, 0.6265], ["O", 0.3773, 0.2766, 0.8052], ["O", 0.9983, 0.4438, 0.7463], ["O", 0.9996, 0.0194, 0.4613], ["O", 0.6149, 0.9963, 0.6248], ["Si", 0.8828, 0.2302, 0.9006], ["O", 0.465, 0.2439, 0.9577], ["O", 0.9158, 0.6178, 0.8666], ["Ga", 0.8547, 0.6088, 0.6291], ["O", 0.9793, 0.2049, 0.8622], ["O", 0.1757, 0.256, 0.7852], ["O", 0.9809, 0.8005, 0.8221], ["O", 0.3886, 0.3492, 0.8873], ["O", 0.5253, 0.0807, 0.4402], ["N", 0.6482, 0.964, 0.4978], ["O", 0.635, 0.1156, 0.9888], ["O", 0.0581, 0.8753, 0.7499], ["O", 0.1237, 0.1358, 0.9956], ["O", 0.6379, 0.1626, 0.7213], ["O", 0.3239, 0.1627, 0.5506], ["O", 0.8034, 0.1038, 0.8178], ["Si", 0.313, 0.8745, 0.6154], ["Si", 0.6927, 0.1317, 0.8505], ["O", 0.7981, 0.9568, 0.9602], ["Si", 0.9824, 0.7812, 0.722], ["O", 0.8515, 0.9363, 0.6151], ["Si", 0.4648, 0.8077, 0.6976], ["O", 0.2452, 0.9768, 0.957], ["O", 0.2249, 0.7572, 0.6033], ["O", 0.9531, 0.2267, 0.7779], ["Si", 0.4233, 0.7104, 0.9102], ["Si", 0.4055, 0.6737, 0.489], ["O", 0.8553, 0.5079, 0.963], ["N", 0.6374, 0.6221, 0.9809], ["N", 0.1244, 0.7379, 0.8873], ["Si", 0.6457, 0.3172, 0.7232], ["Si", 0.5199, 0.5267, 0.6697], ["Si", 0.9754, 0.7523, 0.8686], ["Si", 0.9958, 0.6075, 0.5603], ["O", 0.6657, 0.7437, 0.4359], ["O", 0.8781, 0.3789, 0.4348], ["O", 0.0445, 0.5633, 0.456], ["O", 0.8424, 0.7586, 0.7387], ["O", 0.6447, 0.3916, 0.5917], ["O", 0.0281, 0.2525, 0.5104], ["Ga", 0.7299, 0.681, 0.7058], ["N", 0.5549, 0.669, 0.6947], ["O", 0.6124, 0.5976, 0.5545], ["Si", 0.2558, 0.0374, 0.5645], ["Si", 0.6376, 0.1366, 0.6072], ["O", 0.8684, 0.4013, 0.8912], ["O", 0.8891, 0.8474, 0.8933], ["N", 0.9558, 0.2791, 0.9467], ["Si", 0.2459, 0.7393, 0.5545], ["Si", 0.391, 0.3953, 0.732], ["N", 0.2204, 0.8496, 0.8108], ["O", 0.3793, 0.8836, 0.4234], ["Si", 0.6596, 0.0112, 0.723], ["O", 0.3952, 0.4724, 0.6906], ["O", 0.2238, 0.1649, 0.4586], ["Si", 0.9189, 0.9112, 0.9372], ["N", 0.4685, 0.5415, 0.472], ["Si", 0.6515, 0.8128, 0.4789], ["O", 0.7689, 0.754, 0.6543], ["Si", 0.1568, 0.6012, 0.4858], ["Si", 0.4553, 0.2349, 0.5495], ["Si", 0.9987, 0.5259, 0.7058], ["O", 0.5477, 0.6637, 0.8884], ["O", 0.3419, 0.2521, 0.7256], ["O", 0.066, 0.4428, 0.6714], ["N", 0.3504, 0.8976, 0.5605], ["O", 0.393, 0.8327, 0.6538], ["Si", 0.3313, 0.8951, 0.7763], ["O", 0.7534, 0.7356, 0.5053], ["Si", 0.8437, 0.8861, 0.6614], ["Si", 0.5994, 0.8995, 0.8096], ["O", 0.9807, 0.4771, 0.5352], ["Ga", 0.0998, 0.112, 0.4911], ["O", 0.7047, 0.5348, 0.8447], ["O", 0.4435, 0.7593, 0.9557], ["O", 0.4889, 0.5391, 0.6204], ["O", 0.5099, 0.1969, 0.594], ["Ga", 0.5019, 0.9096, 0.5294], ["N", 0.2634, 0.7025, 0.4647], ["O", 0.2974, 0.0406, 0.7636], ["O", 0.2035, 0.1883, 0.9179], ["O", 0.861, 0.8726, 0.4225], ["N", 0.7473, 0.1713, 0.8954], ["O", 0.6619, 0.8263, 0.5717], ["O", 0.8868, 0.4284, 0.8131], ["Si", 0.3768, 0.4283, 0.4926], ["O", 0.3576, 0.6554, 0.5379], ["O", 0.3599, 0.8147, 0.7346], ["N", 0.4772, 0.4979, 0.832], ["O", 0.0635, 0.6559, 0.7167], ["Si", 0.3563, 0.4786, 0.869], ["O", 0.2324, 0.4742, 0.4997], ["O", 0.981, 0.7991, 0.9624], ["Si", 0.7214, 0.9488, 0.5917], ["Si", 0.0327, 0.3417, 0.5474], ["O", 0.547, 0.9302, 0.7042], ["N", 0.8571, 0.6675, 0.5743], ["Si", 0.0723, 0.892, 0.7983], ["O", 0.016, 0.0231, 0.9301], ["O", 0.7211, 0.2165, 0.6376], ["Si", 0.9463, 0.4322, 0.9352], ["Si", 0.5192, 0.3526, 0.8089], ["O", 0.4548, 0.9097, 0.801], ["O", 0.3679, 0.8179, 0.8808], ["Si", 0.249, 0.3775, 0.801], ["Si", 0.231, 0.8429, 0.8645], ["O", 0.6709, 0.9512, 0.7687], ["Si", 0.6177, 0.1054, 0.478], ["O", 0.6161, 0.7478, 0.8175]]}, "definitions": "The barrier for holes is the channel's valence edge less the insulator's, and that for electrons is the insulator's conduction edge less the channel's. By our own rule, the glass's valence edge passes over one filled level for every 20 anions, which in oxides usually puts it 0.2 to 0.7 eV under the highest, and with nitrogen can put it further. Its conduction edge passes over up to as many empty levels that are spread over fewer than ten atoms.", "run_times": ["r²SCAN and HSE06 on the channel's crystal in our DFT code (8 atoms): 26 s on 16 vCPUs (Intel Xeon).", "melt, quench and vibrations of the glass with PET-MAD, 6 runs (119 atoms): 2,761 to 3,071 s each on 4 vCPUs (AMD EPYC).", "r²SCAN relaxation of the glass in our DFT code, 5 runs (119 atoms): 201 to 391 s each on 16 vCPUs (Intel Xeon).", "levels of the glass in our DFT code, once with HSE06 and twice with dielectric-dependent PBE0, 5 runs (119 atoms): 186 to 902 s each on 16 vCPUs (AMD EPYC, Intel Xeon).", "r²SCAN relaxation of the glass in our DFT code, with no result: 1,004 s on 16 vCPUs (Intel Xeon).", "melt and quench of the insulator on the channel with PET-MAD, 10 runs (241 atoms): 746 to 1,467 s each on 16 vCPUs (AMD EPYC, Intel Xeon).", "r²SCAN relaxation of the stack in our DFT code, 10 runs (241 atoms): 98 to 322 s each on 16 vCPUs (AMD EPYC, Intel Xeon)."]}